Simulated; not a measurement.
{"formula": "NiZnGa4", "space_group": "P4/mcc", "property": "optical response and colour of a metal", "method": {"name": "r²SCAN", "program": "dft", "known_error": "In our tests on 21 metals, its reflectance near 633 nm missed the measured one by 4 percentage points in the median, but by 19 to 28 in copper, TiN and AuAl₂, and in an earlier test by 38 in VN."}, "notes": ["The spectrum is that of independent particles, without local fields or spin–orbit coupling. The free electrons' damping isn't calculated, but taken as 0.1 eV. The transitions between bands are smeared by 0.1 eV, and their lifetimes, which would smooth peaks and dips, are left out.", "A reflectance is a flat surface's at normal incidence, and the colour is that of its mirror reflection in daylight. They and ε are means over polarisations. The film is free-standing and has that mean ε, and the sunlight is AM1.5G. The sphere is far smaller than the wavelength, and a value for a range is a mean over photon energy.", "The lowest plasmon is taken as the first energy at which ε₁ rises through zero with an ε₂ under 2, or under 5 if that zero is sharp. The strongest peak of energy loss can lie far higher. Over 8 eV ε₁ often grazes zero, so the plasmon can be many eV wide, and another zero could have counted. Its energy hasn't been tested against measurement."], "caution": "The crystal's structure or ground state is in some doubt; see the notes after the results.", "values": {"unscreened_plasma_energy_of_free_electrons_eV": 7.6, "least_unscreened_plasma_energy_over_polarisations_eV": 7.5, "polarisation_of_plasmon_and_onset": "none, as they are those of the mean ε", "lowest_plasmon_eV": 14.98, "interband_onset_eV": null, "reflectance_percent": {"450 nm": 71, "550 nm": 73, "633 nm": 75, "650 nm": 75}, "permittivity_at_633_nm": {"ε1": -22, "ε2": 33}, "interband_ε2": {"0.5 eV": 90, "0.75 eV": 65, "1 eV": 42, "1.25 eV": 32, "1.5 eV": 36, "2 eV": 30, "3 eV": 19, "5 eV": 4.9}, "plasmonic_quality_−ε1/ε2_at_633_nm": 0.68, "colour_CIELAB": {"L*": 88, "a*": 1, "b*": 2, "C*": 2}, "sunlight_absorbed_by_an_opaque_piece_percent": 23, "daylight_through_a_10_nm_film_percent": 13, "width_of_hyperbolic_range_eV": 0.0, "absorption_of_a_small_sphere_in_water_um2_per_um3": {"400 to 700 nm": 8.6, "700 to 1350 nm": 2.6}, "mean_interband_ε2_from_800_to_2500_nm": 50}, "structure": {"cell": {"a": 6.086, "c": 4.963}, "sites": [["Ni", "2a", 0, 0, 0.25], ["Zn", "2c", 0.5, 0.5, 0.25], ["Ga", "8m", 0.1317, 0.3275, 0]], "relaxed_in": "r²SCAN", "starting_structure": "a calculated one from the Alexandria database"}, "ground_state": {"method": "r²SCAN", "program": "dft", "energy_above_hull_meV_per_atom": 87, "magnetic_order": "none"}, "notes_on_the_results": {"notes": ["The free electrons' plasma energy is 7.60 eV (7.6 across c and 7.5 along c). With the transitions between bands, the lowest plasmon lies at 14.98 eV, where the mean ε₁ rises through zero and ε₂, with the free electrons' part, is 0.36.", "The mean ε₂ of the transitions between bands is already over 1 at 0.3 eV, the lowest energy that is looked at, so no onset is given. A clear window, in which it stays under 1 just above the plasmon, is looked for only where the plasmon lies under 5 eV.", "The absorption of a small sphere of it in water has no strong, clear peak between 0.5 and 5 eV, but rises to 57 μm² per μm³ by 5 eV. The sphere's plasmon needs ε₁ near −3.5 and a small ε₂.", "The remaining notes are on the crystal's structure and ground state.", "The crystal's relaxation began in space group C2/c with 12 atoms in the primitive cell, and ended within 0.03 Å of the higher symmetry of space group P4/mcc.", "Another structure of this formula, one from Alexandria in space group I4/mcm, lies 52 meV per atom below the crystal."]}, "run_times": {"this_property": ["r²SCAN single point with independent-particle optics (12 atoms, 300 k-points, 66 empty bands, k·p interpolation between the k-points): 47 min on 4 vCPUs (AMD EPYC)."]}}